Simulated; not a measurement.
{"formula": "Ir3Te2Se4", "space_group": "C2/m", "property": "relaxed structure and formation energy", "method": {"name": "r²SCAN", "program": "dft", "known_error": "On compounds other than oxides and halides in our tests, it missed measured formation enthalpies by 0.06 eV per atom and volumes by 1.6% on average. Its competing phases and elements may have used any of our builds. Put on one zero, their energies agreed within 0.13 meV per atom in nine of ten, but about one magnetic run in fifty ended in another state."}, "notes": ["A learned potential took the relaxation's first steps, and DFT finished it. No distortion of lower symmetry was looked for, except any that an order of spins or orbitals brings, so the crystal may be unstable against one.", "The values with spin–orbit coupling rest on a further run, with no atom moved. All the others leave it out.", "The hull is built from a list of measured and predicted phases of these elements, in the same method. Most of those were relaxed by a learned potential and then loosely by DFT, which in a few left the potential's cell as it was.", "In our tests the cohesive energies of 22 transition metals missed by 0.4 eV per atom on average, and a compound carries its elements' errors in proportion.", "The states at the Fermi level are averaged over about 0.1 eV.", "A label such as Ir1 counts that element's sites, in the structure's order.", "The formation energy is relative to fcc Ir, trigonal Te and trigonal Se.", "Our list of phases has no other structure of this formula, so none was compared."], "values": {"formation_energy_eV_per_atom": -0.369, "energy_above_hull_meV_per_atom": 25, "cohesive_energy_eV_per_atom": 4.37, "band_gap_eV": 0.0, "states_at_fermi_level_per_eV_per_atom": 0.25, "unenhanced_sommerfeld_coefficient_mJ_per_K2_per_mol_of_atoms": 0.58, "density_g_per_cm3": 9.88, "volume_Å3_per_atom": 21.44, "magnetic_order": "none", "formation_energy_with_spin_orbit_eV_per_atom": -0.36, "band_gap_with_spin_orbit_eV": 0.0, "states_at_fermi_level_with_spin_orbit_per_eV_per_atom": 0.25, "dimensions_of_bonding": 3, "is_polar": false, "nearest_neighbours_Å": {"Ir–Se": 2.51, "Ir–Te": 2.58}, "neighbours": {"Ir1": "2 Se at 2.55 Å and 4 Te at 2.62 Å [IrSe₂Te₄ octahedron, angles 85 to 95°]", "Ir2": "5 Se (2 at 2.51 and 3 at 2.52 Å) and 1 Te at 2.58 Å [IrSe₅Te octahedron, angles 79 to 101°]", "Te": "3 Ir (1 at 2.58 and 2 at 2.62 Å) and 1 Te at 2.85 Å", "Se1": "3 Ir (2 at 2.51 and 1 at 2.55 Å)", "Se2": "3 Ir at 2.52 Å"}, "shortest_distances_of_other_pairs_Å": {"Ir–Ir": 3.82}, "lowest_mixture_of_other_formulas": [{"formula": "IrSe2", "space_group": "Pnma", "share_of_atoms": 0.5, "formation_energy_eV_per_atom": -0.416, "structure_is_from": "the Materials Project"}, {"formula": "Ir3Te4Se2", "space_group": "C2/m", "share_of_atoms": 0.5, "formation_energy_eV_per_atom": -0.372, "structure_is_from": "OQMD"}], "energy_above_that_mixture_meV_per_atom": 25}, "structure": {"cell": {"a": 19.025, "b": 3.852, "c": 5.27, "beta": 92.65}, "sites": [["Ir", "2a", 0, 0, 0], ["Ir", "4i", 0.3367, 0, 0.5147], ["Te", "4i", 0.4529, 0, 0.2819], ["Se", "4i", 0.1234, 0, 0.2109], ["Se", "4i", 0.2203, 0, 0.7255]], "relaxed_in": "r²SCAN", "before_relaxation": {"source": "a calculated one from the Open Quantum Materials Database", "space_group": "C2/m", "cell": {"a": 19.141, "b": 3.882, "c": 5.255, "beta": 92.42}, "sites": [["Ir", "2a", 0, 0, 0], ["Ir", "4i", 0.3367, 0, 0.5167], ["Te", "4i", 0.4528, 0, 0.2816], ["Se", "4i", 0.1239, 0, 0.2084], ["Se", "4i", 0.2197, 0, 0.7257]]}}, "notes_on_the_results": {"notes": ["Through its 4 Te and 2 Se, Ir1 shares edges with 2 Ir, and corners with 8 Ir (Ir–Se/Te–Ir 120 to 126°). Through its 1 Te and 5 Se, Ir2 shares edges with 4 Ir, and corners with 4 Ir (Ir–Se/Te–Ir 120 to 126°).", "No lower state came from starting with parallel spins."]}, "run_times": {"relaxation_and_ground_state": ["The learned potential PET-MAD, first guess at the structure, which DFT may not use (9 atoms): 12 s on 4 vCPUs (Intel Xeon).", "r²SCAN single point, 2 runs (9 atoms): 13 s (48 k-points, spin-polarised) and 13 s (200 k-points, light settings) on 4 vCPUs (AMD EPYC).", "r²SCAN single point, 3 runs (9 atoms): from 8 s (480 k-points) to 10 s (200 k-points, spin-polarised, light settings) on 16 vCPUs (AMD EPYC), summing to 27 s.", "r²SCAN relaxation (9 atoms, 200 k-points, 6 steps): 14 s on 16 vCPUs (AMD EPYC).", "r²SCAN single point with band energies (9 atoms, 240 k-points, bands at 325 k-points): 13 s on 16 vCPUs (AMD EPYC).", "r²SCAN single point with density of states (9 atoms, 120 k-points, 960-point k-mesh for the density of states): 16 s on 16 vCPUs (AMD EPYC).", "r²SCAN+SOC single point with density of states (9 atoms, 120 k-points, 960-point k-mesh for the density of states): 46 s on 16 vCPUs (AMD EPYC).", "Together these used 33 vCPU-minutes."]}}